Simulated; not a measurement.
{"molecule": "Fe(dmbd)", "what": "The cross section and rate for the ionisation of (2,3-dimethylbutadiene)iron by electrons, with its polarisability, in the gas", "formula": "C6H10Fe", "ligands": {"dmbd": "2,3-dimethylbutadiene"}, "about": "Each species is calculated as one molecule in vacuum, in its lowest form found. Molecules are chosen to fill series, and some have never been made.", "series": ["The ions of FeL (L neutral), in the gas", "The ions of Fe(dmbd)(CO)ₙ, in the gas"], "method": {"structure": "The lowest form found of the neutral, a quintet, from starts that the learned potential OrbMol-v2 proposed. It was relaxed in ωB97X-D3(BJ), in PySCF.", "cross_section": "The binary-encounter-Bethe (BEB) model of Kim and Rudd (Phys. Rev. A 50, 3954), a formula with no fitted constant, on the binding and kinetic energies of Hartree–Fock orbitals from PySCF 2.15.1. Those are in def2-TZVP. The level with the largest share (88%) of the orbital that ωB97X-D3(BJ)'s ion lacks is moved to ωB97M-V's vertical ionisation energy, as is any that lies above that, and the others keep Hartree–Fock's energies, which are often too deep. The rates depend strongly on those levels, so they're rougher than the peak. It's the total over all the ions that a collision gives, but leaves out excitation followed by autoionisation. Orbitals of like energies are listed together. Atoms beyond Ne have that basis uncontracted, and SBKJC core potentials, after Huo and Kim (Chem. Phys. Lett. 319, 576). Ionisation from those cores is left out.", "on_G₀W₀'s_levels": "The same sum, on ωB97X-D3(BJ)'s orbitals in that basis, with their binding energies from PySCF's G₀W₀ (density-fitted, by analytic continuation), and with no level moved. Each estimates a band of the photoelectron spectrum, without spin–orbit coupling, though beyond about 20 eV a real band often breaks up into satellites. Levels that DFT puts deeper than 40 eV only keep DFT's energies, and are marked so. A level's make-up is Löwdin's, in the free atoms' orbitals. Each spin has levels of its own, which only roughly stand for the ion's multiplets.", "dipole_and_polarisability": "ωB97M-V without its VV10 term, in PySCF, with all electrons in x2c-TZVPPall and diffuse functions. The polarisability is the electronic part alone, from the dipole in small static fields."}, "checks_against_measurements": ["On 1 measured peak cross section of a transition metal's compound, BEB on Hartree–Fock's levels is off by 0.30 Å² (2.0%), but that is too few to judge. BEB on G₀W₀'s levels is off by 9.7%.", "The rates, and the cross sections away from the peak, aren't checked.", "On 23 measured first photoelectron bands of transition metals' compounds (mostly closed shells), G₀W₀ is off by a mean of 0.25 eV (2.6%) and at most 0.7 eV, which passes the limit of 5% that was set beforehand. Their deeper levels aren't checked.", "On 16 measured polarisabilities (of hydrides, halides, three metallocenes and OsO4), ωB97M-V is off by a mean of 0.31 Å³ (3.6%), which passes the limit of 6% that was set beforehand, as do its trends. It had no case like this one, so this counts as unchecked."], "doubts": ["Some of these results are doubtful; see the notes after them."], "vertical_ionisation_energy_eV": {"ωB97M-V": 6.36, "PBE0-D3(BJ)": 6.49, "r²SCAN-D4": 6.54, "B2GP-PLYP-D3(BJ)": 6.56, "CCSD(T)": 6.61}, "Hartree–Fock_orbitals_[binding_eV,kinetic_eV,electrons]": [[6.4, 19.0, 1, "moved to the ionisation energy"], [7.5, 35.6, 1], [8.1, 33.2, 1], [10.7, 35.1, 1], [11.7, 167.4, 1], [12.0, 27.7, 1], [12.7, 33.4, 1], [12.9, 42.0, 1], [13.3, 35.1, 1], [13.5, 38.2, 2], [14.2, 39.0, 2], [14.4, 30.1, 2], [14.9, 27.0, 1], [14.9, 31.8, 2], [15.3, 27.6, 1], [15.5, 134.3, 1], [16.1, 36.2, 1], [16.3, 24.7, 1], [16.6, 94.0, 1], [16.8, 31.1, 1], [17.3, 84.2, 1], [17.5, 27.0, 1], [17.7, 121.8, 1], [17.8, 138.4, 1], [18.3, 165.1, 2], [18.4, 35.8, 1], [18.8, 109.0, 1], [22.7, 38.3, 2], [24.7, 39.0, 2], [25.9, 34.5, 2], [27.5, 37.6, 2], [30.6, 37.7, 2], [67.0, 102.5, 1], [68.8, 102.8, 2], [80.0, 105.0, 2], [81.9, 106.1, 1], [109.7, 55.8, 1], [120.2, 56.9, 1], [305.5, 435.9, 12]], "BEB_cross_section_Å²": {"8 eV": 0.505, "10 eV": 1.45, "12 eV": 2.32, "15 eV": 3.93, "20 eV": 7.54, "30 eV": 12.8, "50 eV": 17.2, "70 eV": 18.1, "100 eV": 17.6, "200 eV": 14.2, "500 eV": 8.5, "1000 eV": 5.22}, "its_peak": {"eV": 74, "Å²": 18.1}, "BEB_rate_coefficient_for_Maxwellian_electrons_m³_per_s": {"kT = 2 eV": {"value": 1.6e-15, "with_the_methods'_highest_and_lowest_ionisation_energies": [1.4e-15, 1.6e-15]}, "kT = 3 eV": {"value": 7.5e-15, "with_the_methods'_highest_and_lowest_ionisation_energies": [7e-15, 7.5e-15]}, "kT = 5 eV": {"value": 3.3e-14, "with_the_methods'_highest_and_lowest_ionisation_energies": [3.2e-14, 3.3e-14]}, "kT = 10 eV": {"value": 1.4e-13, "with_the_methods'_highest_and_lowest_ionisation_energies": [1.4e-13, 1.4e-13]}}, "on_G₀W₀'s_levels": {"G₀W₀_levels_[binding_eV,kinetic_eV,electrons,make-up]": [[6.5, 31.6, 1, "52% C 2p, 38% Fe 4s"], [7.0, 71.9, 1, "52% C 2p, 35% Fe 3d"], [7.5, 166.3, 1, "92% Fe 3d"], [7.9, 58.3, 1, "78% C 2p"], [9.1, 42.6, 1, "85% C 2p"], [10.0, 179.6, 1, "93% Fe 3d"], [10.7, 117.9, 1, "51% Fe 3d, 37% C 2p"], [10.8, 103.2, 1, "53% C 2p, 37% Fe 3d"], [10.9, 101.0, 1, "42% Fe 3d, 41% C 2p"], [11.0, 31.1, 1, "78% C 2p"], [11.4, 138.4, 2, "66% Fe 3d, 24% C 2p"], [11.9, 36.5, 1, "74% C 2p, 21% H 1s"], [12.2, 37.3, 1, "76% C 2p, 22% H 1s"], [12.3, 51.6, 1, "69% C 2p"], [12.3, 106.1, 1, "47% Fe 3d, 34% C 2p"], [13.2, 31.1, 2, "64% C 2p, 33% H 1s"], [13.3, 43.8, 1, "58% C 2p, 30% H 1s"], [13.3, 54.8, 1, "51% C 2p, 28% H 1s"], [13.8, 34.7, 1, "61% C 2p, 30% H 1s"], [13.9, 28.1, 2, "61% C 2p, 34% H 1s"], [14.0, 57.3, 1, "50% C 2p, 26% H 1s"], [14.8, 26.1, 2, "67% C 2p, 26% H 1s"], [15.1, 30.0, 1, "71% C 2p, 21% H 1s"], [15.1, 33.5, 1, "70% C 2p, 20% H 1s"], [15.8, 27.9, 2, "69% C 2p, 23% H 1s"], [16.3, 37.3, 2, "52% C 2p, 24% H 1s"], [19.7, 37.8, 2, "37% C 2p, 34% C 2s"], [21.3, 39.3, 2, "52% C 2s, 31% H 1s"], [22.4, 35.1, 2, "44% C 2s, 27% C 2p"], [23.4, 38.1, 2, "57% C 2s, 20% H 1s"], [25.6, 38.3, 2, "71% C 2s"], [60.7, 102.5, 3, "99% Fe 3p", "DFT's"], [65.4, 104.0, 2, "100% Fe 3p", "DFT's"], [66.5, 104.9, 1, "100% Fe 3p", "DFT's"], [96.2, 55.6, 1, "98% Fe 3s", "DFT's"], [100.9, 56.3, 1, "98% Fe 3s", "DFT's"], [279.4, 435.5, 12, "99% C 1s", "DFT's"]], "BEB_cross_section_Å²": {"8 eV": 0.377, "10 eV": 1.19, "12 eV": 2.17, "15 eV": 4.36, "20 eV": 8.73, "30 eV": 14.9, "50 eV": 19.9, "70 eV": 21.0, "100 eV": 20.6, "200 eV": 16.7, "500 eV": 10.1, "1000 eV": 6.2}, "its_peak": {"eV": 76, "Å²": 21.1}, "BEB_rate_coefficient_for_Maxwellian_electrons_m³_per_s": {"kT = 2 eV": 1.4e-15, "kT = 3 eV": 7.4e-15, "kT = 5 eV": 3.6e-14, "kT = 10 eV": 1.6e-13}, "agreement": "Its first level, at 6.54 eV, is 3% above ωB97M-V's vertical ionisation energy. Its peak is 16% above that on Hartree–Fock's levels, and its rate at kT = 3 eV is within 1% of theirs."}, "in_ωB97M-V": {"dipole_moment_D": 1.13, "mean_polarisability_Å³": 18.2}, "atoms_in_ωB97X-D3(BJ)_Å": "Fe 0.000 0.000 0.000; C -0.821 -1.862 -0.024; C -0.156 -1.909 1.276; C -0.995 -2.272 2.485; C 1.121 -1.364 1.475; C 1.619 -1.158 2.892; C 1.862 -0.719 0.394; H -1.846 -2.241 -0.065; H -0.232 -2.183 -0.899; H -1.201 -1.399 3.130; H -1.960 -2.701 2.180; H -0.481 -3.016 3.114; H 1.679 -2.117 3.432; H 2.621 -0.709 2.895; H 0.952 -0.504 3.480; H 1.927 -1.264 -0.563; H 2.816 -0.255 0.660", "notes_on_the_results": {"doubts": ["In ωB97M-V, Fe(dmbd)⁺ at the neutral's structure is a mixture of spins (⟨S²⟩ is 4.12, against 3.75 for a pure quartet), and no energy is corrected for that."]}, "run_times": ["ωB97X-D3(BJ) relaxations of a neutral species, with its vibrations, and its single points in four functionals and with spin–orbit coupling, and its ions at that structure, its Hartree–Fock orbitals and its dipole in small fields, in PySCF (17 atoms): 1,473 s on 8 vCPUs (AMD EPYC).", "ωB97X-D3(BJ) single points of a neutral and its cation, with the neutral's Hartree–Fock orbitals and G0W0 levels, in PySCF (17 atoms): 380 s on 8 vCPUs (Intel Xeon)."]}